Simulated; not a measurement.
{"material": "amorphous SiO₂/largely crystalline HfO₂ with an oxide layer of 50% B and 50% Mg", "family": "dipole layers between amorphous silica and largely crystalline hafnia", "design": {"dopant": "Mg", "codopant": "B", "share": 50}, "added_cations_1e14_per_cm2": {"B": 3.63, "Mg": 3.63}, "method": "Learned potentials made this structure. NEP89 quenched the two films, and PET-MAD relaxed them, and then, with every mass set to 25 u, melted the middle of the stack at 5000 K, held it at 3200 K for 4.5 ps, cooled it to 1400 K in 9 ps and then to 100 K, and relaxed it. r²SCAN at 500 eV (PAW, Γ point, dipole correction) then relaxed it for up to 12 steps, towards 0.12 eV/Å. Atoms tagged 0 stayed where the potentials put them, and those tagged 2 moved as one body. The undoped stacks' and crystalline oxides' values were calculated beforehand in the DFT code, with the same PAW files. A threshold shift is the vacuum step of a blank, which is the same stack with a layer of HfO₂, less this stack's.", "check_against_measurements": "This method missed its check: for six elements, differences between mean shifts were 0.32 V off, where 0.25 was allowed and predicting no change gives 0.44. That supports a large change's direction, and not its size. The other quantities are unchecked.", "limits": "There is no silicon channel, gate metal or fixed charge, and the layer was put at the interface by hand. The potentials have no explicit long-range electrostatics. PET-MAD's energies favour large dipoles more than r²SCAN's do, so it probably exaggerates differences between layers. The slab's free faces can set its gap. The melt's height is fixed by an assumed volume for each oxide, which the added thickness mostly repeats.", "note": "This is one small glass. Its step scatters from glass to glass by 0.6 to 1.2 V, depending on the layer, so only the mean of many is a prediction. A state's shares are as the DFT code divides it among the atoms, and another division would give other shares.", "zero_of_the_shifts": "The blank only adds HfO₂ to HfO₂, which should shift nothing, yet its vacuum step lies 0.26 ± 0.05 V from that of the stack with no layer, for an unknown cause. So the zero of these shifts is unsure by about that much, and those from the blank were mostly more negative than the measured ones. This layer's mean shift is negative from the blank and positive from the stack with no layer, so the calculation doesn't show which way it moves a threshold.", "threshold_shift_of_all_cells_V": {"mean": -0.23, "standard_error": 0.079, "cells": 127, "mean_from_the_stack_with_no_layer": 0.039}, "r2SCAN": {"vacuum_step_hafnia_less_silica_eV": -1.424, "slab_gap_eV": 3.973, "highest_filled_state_shares": {"Si": 0.01, "O": 0.94, "Hf": 0.0, "B": 0.03, "Mg": 0.02}, "lowest_empty_state_shares": {"Si": 0.0, "O": 0.43, "Hf": 0.56, "B": 0.01, "Mg": 0.0}, "threshold_shift_V": -0.049, "largest_force_left_eV_per_angstrom": 0.12, "dopants": {"B": {"effective_coordination_number": 2.91, "oxygen_bond_angstrom": 1.372, "share_of_its_oxygens_on_Si": 0.33, "share_of_its_oxygens_on_Hf": 0.42}, "Mg": {"effective_coordination_number": 4.22, "oxygen_bond_angstrom": 2.018, "share_of_its_oxygens_on_Si": 0.47, "share_of_its_oxygens_on_Hf": 0.47}}, "Si_O_Si_bridges": 42, "oxygens_on_one_Si": 12, "O_O_bonds": 0}, "structure_from_the_learned_potentials": {"cell_angstrom": [10.5, 10.5, 28.0], "elements": "Si Si O O O O O Si O O Si O O O Si O O O Si O O Si Si O O O O Si O O O O Si O Si O Si O Si O O O O O Si O Si Si Si O O Si Si O O O O O O Si O O O O O Si O Si Si O Si O O O O Hf O Hf Hf Hf O O O O O O Hf Hf Hf O O O Hf Hf Hf O O O O O Hf O O O O Hf Hf O O Hf O Hf O O O Hf Hf O O O Hf Hf O O Hf O Hf Hf O Hf O Hf O O O O O O O O O O O O O B Mg O Mg B O O Mg O O B Mg O B O O O", "tags": "000111010100000011001001000110110001111011011111100000000101101100010110222122122112112112122112112122221111222212121212121111222122111111112222111111111111111111", "positions_angstrom": [[7.484, 8.54, 6.0], [7.099, 0.85, 5.988], [1.597, 6.34, 5.658], [5.54, 0.717, 11.744], [6.974, 2.696, 10.976], [8.936, 8.314, 10.855], [4.735, 9.194, 8.666], [1.82, 9.326, 11.302], [6.748, 2.186, 5.122], [10.009, 2.741, 11.342], [2.865, 2.581, 6.125], [6.34, 3.605, 7.233], [8.898, 7.745, 6.047], [1.711, 3.65, 5.688], [1.023, 4.974, 6.299], [5.766, 0.5, 6.888], [3.718, 6.451, 11.445], [7.736, 6.983, 14.024], [5.43, 6.338, 5.763], [4.28, 2.982, 5.485], [8.316, 0.414, 11.177], [6.027, 9.98, 8.139], [9.657, 0.68, 7.819], [9.557, 5.126, 14.357], [5.428, 6.012, 7.378], [2.886, 7.628, 7.614], [1.308, 4.886, 7.901], [2.65, 5.429, 10.827], [1.527, 6.327, 10.042], [9.919, 5.189, 6.107], [6.564, 0.424, 9.349], [8.472, 9.143, 15.755], [6.574, 5.019, 8.015], [10.076, 2.051, 8.613], [5.82, 3.424, 5.692], [1.548, 2.704, 10.022], [6.876, 1.075, 10.809], [3.356, 2.309, 12.483], [7.384, 8.503, 14.697], [6.456, 7.503, 5.334], [3.9, 1.714, 9.988], [10.005, 4.608, 9.551], [7.07, 8.876, 7.548], [1.938, 8.572, 16.799], [6.773, 4.309, 11.167], [6.702, 4.846, 9.616], [8.041, 5.363, 13.823], [4.001, 1.179, 11.515], [9.36, 9.784, 10.52], [3.097, 2.569, 7.724], [2.08, 8.963, 5.528], [1.762, 10.338, 6.359], [2.645, 7.499, 6.01], [8.332, 1.097, 7.008], [2.472, 10.2, 7.802], [7.482, 9.965, 5.188], [10.321, 6.966, 8.058], [2.486, 8.757, 9.978], [4.007, 6.961, 5.32], [0.49, 5.783, 8.968], [2.92, 10.447, 11.88], [2.395, 1.121, 5.604], [9.436, 10.042, 8.912], [3.411, 4.397, 9.761], [0.201, 0.15, 6.688], [9.241, 6.435, 6.937], [7.943, 5.784, 7.628], [10.408, 3.047, 9.824], [3.154, 8.936, 8.536], [0.415, 10.084, 11.057], [3.017, 2.899, 9.294], [5.884, 4.93, 5.036], [5.622, 4.079, 20.948], [5.624, 7.58, 20.941], [8.15, 0.586, 21.142], [5.758, 7.554, 18.744], [8.147, 7.584, 21.139], [4.365, 0.579, 22.525], [1.01, 1.894, 15.487], [9.615, 4.082, 22.537], [2.895, 7.576, 21.132], [1.118, 3.602, 16.68], [1.584, 5.826, 19.332], [0.375, 0.592, 20.944], [4.368, 6.982, 17.406], [6.366, 5.726, 19.272], [4.367, 4.077, 22.53], [5.738, 3.82, 18.778], [0.999, 7.595, 18.458], [5.655, 2.331, 22.905], [4.441, 2.352, 18.595], [0.371, 4.079, 20.954], [9.616, 7.582, 22.526], [5.502, 0.653, 18.735], [0.629, 4.134, 18.583], [3.216, 2.325, 22.96], [1.792, 6.669, 14.337], [9.196, 0.762, 18.383], [0.407, 9.334, 22.888], [6.688, 3.664, 16.923], [1.784, 9.33, 21.421], [0.373, 7.578, 20.943], [2.899, 0.582, 21.135], [3.217, 9.327, 22.946], [6.764, 9.426, 19.341], [0.57, 0.441, 18.912], [1.237, 2.81, 12.353], [5.361, 4.787, 11.813], [8.466, 5.837, 22.959], [9.619, 0.583, 22.528], [5.626, 0.589, 20.946], [1.78, 2.329, 21.434], [1.639, 8.342, 12.583], [5.655, 9.33, 22.893], [3.146, 8.64, 14.36], [7.032, 5.832, 21.43], [8.153, 9.423, 17.72], [8.147, 4.083, 21.151], [1.81, 4.654, 11.935], [3.217, 5.832, 22.956], [4.123, 8.502, 16.227], [7.034, 9.334, 21.429], [6.965, 2.367, 19.273], [4.575, 9.623, 17.822], [8.296, 2.245, 17.316], [0.447, 6.113, 17.092], [4.364, 7.577, 22.52], [1.779, 5.827, 21.433], [8.468, 9.333, 22.957], [0.767, 5.267, 15.291], [0.406, 5.834, 22.905], [7.031, 2.333, 21.436], [1.337, 2.307, 19.234], [1.758, 9.342, 19.352], [6.887, 0.655, 17.272], [0.57, 1.275, 13.542], [7.039, 4.483, 14.716], [7.254, 7.672, 17.57], [9.944, 8.801, 18.363], [0.694, 9.795, 15.093], [8.468, 2.332, 22.964], [5.655, 5.831, 22.897], [0.407, 2.329, 22.907], [2.896, 4.078, 21.148], [9.287, 3.695, 18.248], [6.131, 4.025, 15.647], [7.566, 7.972, 12.075], [4.847, 3.861, 15.424], [3.622, 2.923, 14.375], [2.221, 7.814, 13.762], [7.894, 4.941, 12.229], [5.864, 8.528, 15.247], [9.362, 10.493, 14.403], [2.857, 1.262, 15.07], [5.945, 7.134, 11.735], [1.272, 9.685, 16.301], [2.23, 10.384, 13.848], [1.293, 0.384, 17.033], [5.06, 6.176, 11.68], [9.386, 1.686, 15.725], [7.788, 9.44, 13.441], [1.59, 3.577, 14.279]]}, "structure_after_r2SCAN": {"cell_angstrom": [10.5, 10.5, 28.0], "elements": "Si Si O O O O O Si O O Si O O O Si O O O Si O O Si Si O O O O Si O O O O Si O Si O Si O Si O O O O O Si O Si Si Si O O Si Si O O O O O O Si O O O O O Si O Si Si O Si O O O O Hf O Hf Hf Hf O O O O O O Hf Hf Hf O O O Hf Hf Hf O O O O O Hf O O O O Hf Hf O O Hf O Hf O O O Hf Hf O O O Hf Hf O O Hf O Hf Hf O Hf O Hf O O O O O O O O O O O O O B Mg O Mg B O O Mg O O B Mg O B O O O", "tags": "000111010100000011001001000110110001111011011111100000000101101100010110222122122112112112122112112122221111222212121212121111222122111111112222111111111111111111", "positions_angstrom": [[7.484, 8.54, 6.0], [7.099, 0.85, 5.988], [1.597, 6.34, 5.658], [5.553, 0.587, 11.731], [6.968, 2.591, 10.954], [8.934, 8.212, 10.77], [4.735, 9.194, 8.666], [1.817, 9.201, 11.29], [6.748, 2.186, 5.122], [10.024, 2.637, 11.349], [2.865, 2.581, 6.125], [6.34, 3.605, 7.233], [8.898, 7.745, 6.047], [1.711, 3.65, 5.688], [1.023, 4.974, 6.299], [5.766, 0.5, 6.888], [3.7, 6.31, 11.527], [7.777, 6.708, 13.999], [5.43, 6.338, 5.763], [4.28, 2.982, 5.485], [8.319, 0.295, 11.206], [6.027, 9.98, 8.139], [9.657, 0.68, 7.819], [9.626, 4.856, 14.282], [5.428, 6.012, 7.378], [2.886, 7.628, 7.614], [1.308, 4.886, 7.901], [2.62, 5.32, 10.868], [1.525, 6.256, 10.084], [9.919, 5.189, 6.107], [6.598, 0.389, 9.341], [8.557, 8.784, 15.736], [6.574, 5.019, 8.015], [10.076, 2.051, 8.613], [5.82, 3.424, 5.692], [1.557, 2.592, 10.019], [6.894, 0.974, 10.82], [3.38, 2.164, 12.468], [7.443, 8.21, 14.671], [6.456, 7.503, 5.334], [3.906, 1.614, 9.971], [10.034, 4.569, 9.583], [7.07, 8.876, 7.548], [1.995, 8.206, 16.736], [6.771, 4.199, 11.139], [6.705, 4.783, 9.608], [8.094, 5.104, 13.797], [4.018, 1.049, 11.487], [9.362, 9.694, 10.499], [3.097, 2.569, 7.724], [2.08, 8.963, 5.528], [1.762, 10.338, 6.359], [2.645, 7.499, 6.01], [8.332, 1.097, 7.008], [2.472, 10.2, 7.802], [7.482, 9.965, 5.188], [10.321, 6.966, 8.058], [2.481, 8.674, 9.955], [4.007, 6.961, 5.32], [0.486, 5.766, 8.978], [2.941, 10.315, 11.847], [2.395, 1.121, 5.604], [9.448, 10.037, 8.912], [3.396, 4.317, 9.786], [0.201, 0.15, 6.688], [9.241, 6.435, 6.937], [7.943, 5.784, 7.628], [10.428, 3.005, 9.845], [3.154, 8.936, 8.536], [0.41, 9.959, 11.07], [3.024, 2.82, 9.304], [5.884, 4.93, 5.036], [5.657, 3.597, 20.899], [5.659, 7.097, 20.893], [8.184, 0.103, 21.094], [5.834, 7.084, 18.675], [8.181, 7.102, 21.09], [4.4, 0.097, 22.477], [1.081, 1.611, 15.494], [9.65, 3.599, 22.489], [2.93, 7.094, 21.084], [1.192, 3.307, 16.665], [1.618, 5.364, 19.265], [0.41, 0.11, 20.895], [4.435, 6.556, 17.328], [6.426, 5.262, 19.224], [4.402, 3.595, 22.482], [5.786, 3.367, 18.723], [1.053, 7.166, 18.407], [5.69, 1.849, 22.856], [4.499, 1.901, 18.543], [0.406, 3.597, 20.906], [9.65, 7.1, 22.478], [5.544, 0.198, 18.687], [0.682, 3.646, 18.591], [3.251, 1.843, 22.911], [1.806, 6.439, 14.255], [9.234, 0.327, 18.347], [0.442, 8.852, 22.84], [6.76, 3.231, 16.863], [1.818, 8.848, 21.372], [0.408, 7.096, 20.895], [2.934, 0.1, 21.086], [3.251, 8.845, 22.898], [6.801, 8.96, 19.288], [0.602, -0.044, 18.864], [1.257, 2.63, 12.359], [5.363, 4.651, 11.81], [8.5, 5.355, 22.91], [9.654, 0.101, 22.48], [5.661, 0.107, 20.897], [1.814, 1.847, 21.385], [1.667, 8.198, 12.561], [5.69, 8.848, 22.844], [3.227, 8.363, 14.302], [7.066, 5.35, 21.382], [8.209, 8.991, 17.692], [8.182, 3.6, 21.102], [1.782, 4.498, 11.944], [3.252, 5.35, 22.908], [4.173, 8.096, 16.176], [7.069, 8.852, 21.381], [7.008, 1.915, 19.223], [4.616, 9.2, 17.764], [8.343, 1.809, 17.286], [0.453, 5.848, 16.991], [4.399, 7.094, 22.472], [1.814, 5.344, 21.384], [8.503, 8.85, 22.908], [0.819, 5.018, 15.228], [0.44, 5.352, 22.856], [7.066, 1.851, 21.387], [1.378, 1.832, 19.187], [1.833, 8.889, 19.307], [6.937, 0.205, 17.233], [0.65, 1.046, 13.535], [7.146, 4.182, 14.708], [7.34, 7.212, 17.525], [10.014, 8.41, 18.351], [0.773, 9.44, 15.016], [8.502, 1.85, 22.916], [5.69, 5.348, 22.849], [0.442, 1.847, 22.859], [2.93, 3.596, 21.1], [9.344, 3.246, 18.214], [6.225, 3.702, 15.614], [7.609, 7.771, 12.009], [4.932, 3.598, 15.398], [3.674, 2.675, 14.376], [2.256, 7.591, 13.706], [7.917, 4.768, 12.193], [5.935, 8.228, 15.248], [9.448, 10.177, 14.382], [2.924, 0.997, 15.065], [5.953, 6.991, 11.694], [1.327, 9.316, 16.235], [2.319, 10.127, 13.825], [1.321, 0.007, 16.981], [5.056, 6.039, 11.69], [9.47, 1.32, 15.714], [7.848, 9.173, 13.434], [1.656, 3.332, 14.28]]}, "run_times": ["melt and quench of 2 cells with the learned potential PET-MAD, 64 runs (162 atoms): 2,674 to 4,575 s each on 4 vCPUs (AMD EPYC, Intel Xeon).", "r²SCAN relaxation, 128 runs (162 atoms): 99 to 1,332 s each on 16 vCPUs (AMD EPYC, Intel Xeon).", "HSE06 single point, 4 runs (162 atoms): 365 to 832 s each on 16 vCPUs (AMD EPYC, Intel Xeon)."]}